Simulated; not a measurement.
{"formula": "La12Ni6O25", "space_group": "C222", "property": "relaxed structure and formation energy", "method": {"name": "r²SCAN+U (U = 2.4 eV on Ni)", "program": "dft", "known_error": "On oxides and halides with a U in our tests, it missed measured formation enthalpies by 0.03 eV per atom and volumes by 1% on average. Its competing phases and elements may have used any of our builds. Put on one zero, their energies agreed within 0.13 meV per atom in nine of ten, but about one magnetic run in fifty ended in another state."}, "notes": ["The hull is built from a list of measured and predicted phases of these elements, in the same method. Most of those were relaxed by a learned potential and then loosely by DFT, which in a few left the potential's cell as it was.", "The energies of the metals with a U, and of O₂, F₂ and Cl₂, each have a shift that is fitted to measured formation enthalpies.", "The states at the Fermi level are averaged over about 0.1 eV.", "A label such as La1 counts that element's sites, in the structure's order.", "The formation energy is relative to double hcp La, Ni's fitted energy and O₂'s fitted energy.", "r²SCAN+U can choose the wrong magnetic order, or give one to a crystal that really has none."], "caution": "Some of these results are doubtful; see the notes after them.", "structure": {"cell": {"a": 5.522, "b": 38.131, "c": 5.446}, "sites": [["La", "8l", 0.2378, 0.1294, 0.7581], ["La", "8l", 0.2393, 0.2959, 0.251], ["La", "8l", 0.2487, 0.465, 0.7515], ["Ni", "4k", 0.25, 0.25, 0.7494], ["Ni", "8l", 0.2448, 0.4172, 0.2551], ["O", "2a", 0, 0, 0], ["O", "4g", 0, 0.0816, 0], ["O", "4g", 0, 0.2465, 0], ["O", "4g", 0, 0.4135, 0], ["O", "4h", 0, 0.084, 0.5], ["O", "4h", 0, 0.2462, 0.5], ["O", "4h", 0, 0.4059, 0.5], ["O", "8l", 0.1888, 0.4707, 0.3015], ["O", "8l", 0.2083, 0.1442, 0.2304], ["O", "8l", 0.2079, 0.3078, 0.7431]], "relaxed_in": "r²SCAN+U (U = 2.4 eV on Ni)", "before_relaxation": {"source": "a calculated one from the Materials Project", "space_group": "P1", "cell": {"a": 5.489, "b": 5.592, "c": 19.236, "alpha": 81.68, "beta": 89.98, "gamma": 89.98}, "sites": [["La", "1a", 0, 0, 0], ["La", "1a", 0.0002, 0.3269, 0.3286], ["La", "1a", 0.0128, 0.5701, 0.8511], ["La", "1a", 0.0164, 0.2092, 0.5184], ["La", "1a", 0.4932, 0.0435, 0.8511], ["La", "1a", 0.4943, 0.7402, 0.5183], ["La", "1a", 0.4957, 0.468, 0.0001], ["La", "1a", 0.4967, 0.8211, 0.3283], ["La", "1a", 0.4979, 0.3965, 0.1897], ["La", "1a", 0.5153, 0.1627, 0.6672], ["La", "1a", 0.9955, 0.6356, 0.6671], ["La", "1a", 0.9988, 0.8891, 0.1899], ["Ni", "1a", 0.004, 0.1025, 0.7591], ["Ni", "1a", 0.5024, 0.9339, 0.0932], ["Ni", "1a", 0.505, 0.6029, 0.7591], ["Ni", "1a", 0.5084, 0.2782, 0.4253], ["Ni", "1a", 0.9932, 0.4443, 0.0931], ["Ni", "1a", 0.9981, 0.7673, 0.4254], ["O", "1a", 0.0297, 0.9933, 0.8757], ["O", "1a", 0.0367, 0.7594, 0.5483], ["O", "1a", 0.2475, 0.1881, 0.0942], ["O", "1a", 0.2482, 0.1099, 0.2586], ["O", "1a", 0.2476, 0.6945, 0.0828], ["O", "1a", 0.2513, 0.027, 0.4206], ["O", "1a", 0.2541, 0.3514, 0.7625], ["O", "1a", 0.2553, 0.8602, 0.7453], ["O", "1a", 0.2559, 0.5217, 0.4326], ["O", "1a", 0.4721, 0.1607, 0.5483], ["O", "1a", 0.4757, 0.5963, 0.8756], ["O", "1a", 0.507, 0.0533, 0.97], ["O", "1a", 0.5376, 0.6119, 0.6425], ["O", "1a", 0.545, 0.8187, 0.2015], ["O", "1a", 0.5547, 0.3925, 0.3173], ["O", "1a", 0.7471, 0.6996, 0.0704], ["O", "1a", 0.7476, 0.1879, 0.0957], ["O", "1a", 0.7508, 0.0193, 0.4271], ["O", "1a", 0.7538, 0.3449, 0.7733], ["O", "1a", 0.7554, 0.8537, 0.7553], ["O", "1a", 0.7562, 0.5074, 0.4505], ["O", "1a", 0.9485, 0.4552, 0.2011], ["O", "1a", 0.9499, 0.7627, 0.3172], ["O", "1a", 0.9728, 0.2108, 0.6427], ["O", "1a", 0.9969, 0.4454, 0.9701]]}}, "values": {"formation_energy_eV_per_atom": -2.977, "energy_above_hull_meV_per_atom": 24, "band_gap_eV": 0.0, "states_at_fermi_level_per_eV_per_atom": 0.06, "unenhanced_sommerfeld_coefficient_mJ_per_K2_per_mol_of_atoms": 0.14, "density_g_per_cm3": 7.01, "volume_Å3_per_atom": 13.33, "magnetic_order": "ferrimagnetic", "kind_of_order_is_decided_in_this_method": false, "net_moment_μB_per_formula_unit": 3.49, "dimensions_of_bonding": 3, "is_polar": false, "nearest_neighbours_Å": {"Ni–O": 1.94, "La–O": 2.3}, "neighbours": {"La1 and La2": "9 O at 2.30 to 3.11 Å", "La3": "10 O at 2.35 to 3.13 Å", "Ni1": "6 O (2 at 1.94, 2 at 1.95 and 2 at 2.21 Å) [NiO₆ octahedron, uneven bonds]", "Ni2": "6 O (5 at 1.94 to 2.08 and 1 at 2.36 Å) [NiO₆ octahedron, uneven bonds, angles 84 to 100°]", "O1": "4 La at 2.35 Å", "O2, O3, O4, O5 and O6": "2 Ni at 1.94 to 1.98 Å (171 to 177° apart) and 4 La at 2.55 to 2.75 Å", "O7": "2 Ni at 1.95 Å (154° apart) and 4 La (2 at 2.42 and 2 at 2.98 Å)", "O8": "1 Ni at 2.08 Å and 5 La (3 at 2.44 to 2.49 and 2 at 3.02 to 3.13 Å)", "O9 and O10": "5 La at 2.30 to 3.11 Å and 1 Ni at 2.21 to 2.36 Å"}, "shortest_distances_of_other_pairs_Å": {"La–Ni": 3.22, "La–La": 3.51, "Ni–Ni": 3.8}, "lowest_mixture_of_other_formulas": [{"formula": "La2O3", "space_group": "P-3m1", "share_of_atoms": 0.465, "formation_energy_eV_per_atom": -3.771, "structure_is_from": "the Materials Project"}, {"formula": "La4Ni3O10", "space_group": "Cmce", "share_of_atoms": 0.395, "formation_energy_eV_per_atom": -2.717, "structure_is_from": "the Materials Project"}, {"formula": "NiO", "space_group": "Fm-3m", "share_of_atoms": 0.14, "formation_energy_eV_per_atom": -1.234, "structure_is_from": "the Materials Project"}], "energy_above_that_mixture_meV_per_atom": 24}, "notes_on_the_results": {"notes": ["DFT reaches this structure both by itself and after a learned potential has taken the relaxation's first steps. No distortion of lower symmetry was looked for, except any that an order of spins or orbitals brings, so the crystal may be unstable against one.", "The crystal's relaxation began in space group P1 with 43 atoms in the primitive cell, and ended within 0.03 Å of the higher symmetry of space group C222.", "Through their 9 O, La1 and La2 each share faces with 5 La and 4 Ni, edges with 4 La, and corners with 8 La and 1 Ni. Through its 10 O, La3 shares faces with 7 La and 4 Ni, edges with 2 La, and corners with 8 La and 1 Ni. Through its 6 O, each Ni shares faces with 8 La, and corners with 2 La and 4 Ni (Ni–O–Ni 154 to 177°).", "No other structure of this formula was found to lie lower.", "The magnetic order is undecided, since the lowest states are too close to rank with confidence.", "Occupations of the d shells' natural orbitals, out of 1 for each spin, with U = 2.4 eV on Ni: Ni1, majority 1.00, 0.99 × 3, 0.91 and minority 0.99 × 3, 0.20, 0.16; Ni2, majority 1.00, 0.99 × 3, 0.88 and minority 0.99 × 3, 0.20, 0.17.", "The electrons with a U may settle in several states, and this is the lowest that a search found in this cell.", "Its Fermi level lies about 1.5 eV below a gap of about 0.7 eV, with 2 holes between them for every 43 atoms.", "The crystal comes out as a metal with its U, which suits insulators: a U favours moments, and an order of charges or orbitals that would open a gap can be missed."]}, "run_times": {"relaxation_and_ground_state": ["The learned potential PET-OMat, first guess at the structure, which DFT may not use (43 atoms): 17 s on 4 vCPUs (AMD EPYC).", "r²SCAN+U single point, 4 runs (43 atoms, 18 k-points, spin-polarised): 84 s to 2.2 min each on 4 vCPUs, summing to 7.2 min.", "r²SCAN+U single point, 33 runs (light settings): from 21 s (43 atoms, 12 k-points, spin-polarised) to 6.9 min (86 atoms, 30 k-points, spin-polarised) on 16 vCPUs, summing to 76 min.", "r²SCAN+U single point, 2 runs (spin-polarised, light settings): 6 s (43 atoms, 60 k-points) and 7 s (86 atoms, 30 k-points) on one H100 GPU.", "r²SCAN+U search for the lowest filling of the orbitals, 2 runs (43 atoms, 9 k-points, spin-polarised, light settings): 12 to 17 min each on 4 vCPUs (Intel Xeon 6975P-C).", "r²SCAN+U search for the lowest filling of the orbitals (43 atoms, 9 k-points, spin-polarised, light settings): 39 s on 16 vCPUs (AMD EPYC).", "r²SCAN+U relaxation, 3 runs (43 atoms, spin-polarised): from 8 s (30 k-points, 6 steps) to 21 s (168 k-points, 5 steps) on one H100 GPU, summing to 46 s.", "r²SCAN+U relaxation, 3 runs (43 atoms, 80 k-points, spin-polarised): from 8.2 min (7 steps) to 27 min (16 steps) on 16 vCPUs (AMD EPYC), summing to 46 min.", "r²SCAN+U relaxation, 4 runs (spin-polarised): from 6.0 min (43 atoms, 168 k-points, 5 steps) to 14 min (86 atoms, 49 k-points, 7 steps) on 32 vCPUs, summing to 43 min.", "r²SCAN+U single point with band energies (43 atoms, 168 k-points, bands at 214 k-points, spin-polarised): 12 min on 16 vCPUs (AMD EPYC).", "Together these used 61 vCPU-hours and 59 s of an H100."]}}